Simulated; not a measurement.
{"material": "amorphous Y₀.₉Er₀.₁O₁.₅ on 4H-SiC", "family": "amorphous insulators on GaN and silicon carbide", "design": {"channel": "4H-SiC", "host": "Y", "guest": "Er", "share": 0.1, "nitrogen": 0}, "what": "one periodic stack of amorphous Y₀.₉Er₀.₁O₁.₅ and 4H-SiC(0001), with two interfaces", "formula": "Er4Y34C120H24O69Si120", "method": "Quenched from the melt with the learned potential PET-MAD, and partly relaxed in r²SCAN (our DFT code) with the channel's inner planes held. The barriers use this stack's line-up, HSE06 edges for the channel, and dielectric-dependent PBE0 edges for the vibrating glass. The channel is two mirrored halves, whose backs are capped with hydrogen and face each other across a gap.", "check_against_measurements": {"summary": "Barriers for holes were compared with 18 photoemission values from three groups, mostly of simple oxides on GaN. A change of insulator within one group's values was 0.63 eV off, against 1.03 eV for predicting no change, but among the metal oxides alone it was hardly better than predicting no change. Barriers for electrons failed the same check (1.6 eV off, no better than no change), and oxynitrides, the interface's own dipole and the other properties are unchecked.", "properties": {"barrier for holes": {"bar": "missed, with an error in a change of 0.63 eV, where 0.5 was allowed and predicting no change gives 1.03", "least_change_taken_as_resolved": "0.65 eV"}}, "failed": {"barrier for electrons": "an error in a change of 1.63 eV, against a bar of 0.50 and 1.60 for predicting no change"}}, "known_limit": "Against 12 measured cases on GaN and SiC, ten of this method's conduction edges were within about 0.8 eV, as often high as low. MgO's was about 3 eV too low, and that of an oxide of Al and Ti 1.5 eV too high. So a change in the barrier for electrons between insulators was no better than predicting none. Where our DFT code holds a lanthanide's 4f shell in the core, it uses pslibrary's PAW files with an added f projector. That projector was set by agreement with VASP, so a repeat in VASP isn't wholly independent.", "caveats": ["The learned potential treated Er as Y. DFT has Er with its 4f shell in the core, so the edges leave out any 4f levels.", "By our own rule, a cell is partly crystallised if its cations' strongest Bragg peak is over half a perfect crystal's. Glassy ones have 0.15 to 0.4 of it, and some lie between.", "The hybrid's gaps of these glasses can miss those of real films by about 2 eV either way. Silica's is 9.9 eV against a measured 8.9 (Afanas'ev and Stesmans, 2000), and MgO's barriers on GaN are 2.3 eV for holes and 0.1 for electrons, against a measured 1.2 and 2.8 (Supardan and colleagues, 2019)."], "quench_ps": 13.8, "partly_crystallised": false, "strongest_bragg_peak_of_the_cations": 0.317, "barriers_ev": {"electrons": -0.397, "holes": 2.868}, "r2scan_gap_at_one_k_point_ev": 1.146, "largest_force_left_ev_angstrom": 0.217, "structure_from_learned_potential": {"lattice_angstrom": [[9.228, 5.328, 0.0], [-9.228, 5.328, 0.0], [0.0, 0.0, 47.607]], "sites_fractional": [["Si", 0.9988, 0.5015, 0.577], ["Si", 0.165, 0.8355, 0.5767], ["Si", 0.9998, 0.0005, 0.5748], ["Si", 0.1657, 0.332, 0.5755], ["Si", 0.3306, 0.6675, 0.5768], ["Si", 0.3376, 0.1721, 0.5755], ["Si", 0.4991, 0.5056, 0.5742], ["Si", 0.667, 0.8354, 0.5745], ["Si", 0.5019, 0.0035, 0.5778], ["Si", 0.6685, 0.3357, 0.576], ["Si", 0.8284, 0.668, 0.5752], ["Si", 0.8308, 0.1659, 0.5756], ["C", 0.1649, 0.6683, 0.5634], ["C", 0.3341, 0.0018, 0.5637], ["C", 0.1683, 0.1673, 0.5622], ["C", 0.3302, 0.5013, 0.5623], ["C", 0.498, 0.8352, 0.5633], ["C", 0.5029, 0.338, 0.5624], ["C", 0.665, 0.6691, 0.5611], ["C", 0.834, 0.0019, 0.5618], ["C", 0.6654, 0.168, 0.5627], ["C", 0.8336, 0.5016, 0.5629], ["C", 0.9991, 0.8335, 0.5624], ["C", 0.9989, 0.3346, 0.5632], ["Si", 0.1662, 0.6668, 0.5233], ["Si", 0.3335, 0.0, 0.5234], ["Si", 0.167, 0.1668, 0.5227], ["Si", 0.3326, 0.5004, 0.5228], ["Si", 0.4992, 0.8338, 0.5233], ["Si", 0.5007, 0.3341, 0.5227], ["Si", 0.6665, 0.6671, 0.5222], ["Si", 0.8335, 0.0004, 0.5225], ["Si", 0.666, 0.1666, 0.523], ["Si", 0.8335, 0.5, 0.523], ["Si", 0.0, 0.8332, 0.5228], ["Si", 0.9997, 0.3338, 0.5232], ["C", 0.1667, 0.5, 0.5096], ["C", 0.3333, 0.8333, 0.5096], ["C", 0.1667, 1.0, 0.5096], ["C", 0.3333, 0.3333, 0.5096], ["C", 0.5, 0.6667, 0.5096], ["C", 0.5, 0.1667, 0.5096], ["C", 0.6667, 0.5, 0.5096], ["C", 0.8333, 0.8333, 0.5096], ["C", 0.6667, 1.0, 0.5096], ["C", 0.8333, 0.3333, 0.5096], ["C", 0.0, 0.6667, 0.5096], ["C", 0.0, 0.1667, 0.5096], ["Si", 0.1667, 0.5, 0.4699], ["Si", 0.3333, 0.8333, 0.4699], ["Si", 0.1667, 1.0, 0.4699], ["Si", 0.3333, 0.3333, 0.4699], ["Si", 0.5, 0.6667, 0.4699], ["Si", 0.5, 0.1667, 0.4699], ["Si", 0.6667, 0.5, 0.4699], ["Si", 0.8333, 0.8333, 0.4699], ["Si", 0.6667, 1.0, 0.4699], ["Si", 0.8333, 0.3333, 0.4699], ["Si", 0.0, 0.6667, 0.4699], ["Si", 0.0, 0.1667, 0.4699], ["C", 0.1667, 0.6667, 0.4566], ["C", 0.3333, 0.0, 0.4566], ["C", 0.1667, 0.1667, 0.4566], ["C", 0.3333, 0.5, 0.4566], ["C", 0.5, 0.8333, 0.4566], ["C", 0.5, 0.3333, 0.4566], ["C", 0.6667, 0.6667, 0.4566], ["C", 0.8333, 0.0, 0.4566], ["C", 0.6667, 0.1667, 0.4566], ["C", 0.8333, 0.5, 0.4566], ["C", 0.0, 0.8333, 0.4566], ["C", 0.0, 0.3333, 0.4566], ["Si", 0.1667, 0.6667, 0.417], ["Si", 0.3333, 0.0, 0.417], ["Si", 0.1667, 0.1667, 0.417], ["Si", 0.3333, 0.5, 0.417], ["Si", 0.5, 0.8333, 0.417], ["Si", 0.5, 0.3333, 0.417], ["Si", 0.6667, 0.6667, 0.417], ["Si", 0.8333, 0.0, 0.417], ["Si", 0.6667, 0.1667, 0.417], ["Si", 0.8333, 0.5, 0.417], ["Si", 0.0, 0.8333, 0.417], ["Si", 0.0, 0.3333, 0.417], ["C", 1.0, 0.5, 0.4039], ["C", 0.1667, 0.8333, 0.4039], ["C", 0.0, 0.0, 0.4039], ["C", 0.1667, 0.3333, 0.4039], ["C", 0.3333, 0.6667, 0.4039], ["C", 0.3333, 0.1667, 0.4039], ["C", 0.5, 0.5, 0.4039], ["C", 0.6667, 0.8333, 0.4039], ["C", 0.5, 1.0, 0.4039], ["C", 0.6667, 0.3333, 0.4039], ["C", 0.8333, 0.6667, 0.4039], ["C", 0.8333, 0.1667, 0.4039], ["Si", 1.0, 0.5, 0.3641], ["Si", 0.1667, 0.8333, 0.3641], ["Si", 0.0, 0.0, 0.3641], ["Si", 0.1667, 0.3333, 0.3641], ["Si", 0.3333, 0.6667, 0.3641], ["Si", 0.3333, 0.1667, 0.3641], ["Si", 0.5, 0.5, 0.3641], ["Si", 0.6667, 0.8333, 0.3641], ["Si", 0.5, 1.0, 0.3641], ["Si", 0.6667, 0.3333, 0.3641], ["Si", 0.8333, 0.6667, 0.3641], ["Si", 0.8333, 0.1667, 0.3641], ["C", 0.1667, 0.6667, 0.3508], ["C", 0.3333, 0.0, 0.3508], ["C", 0.1667, 0.1667, 0.3508], ["C", 0.3333, 0.5, 0.3508], ["C", 0.5, 0.8333, 0.3508], ["C", 0.5, 0.3333, 0.3508], ["C", 0.6667, 0.6667, 0.3508], ["C", 0.8333, 0.0, 0.3508], ["C", 0.6667, 0.1667, 0.3508], ["C", 0.8333, 0.5, 0.3508], ["C", 0.0, 0.8333, 0.3508], ["C", 0.0, 0.3333, 0.3508], ["H", 0.1667, 0.6667, 0.3284], ["H", 0.3333, 0.0, 0.3284], ["H", 0.1667, 0.1667, 0.3284], ["H", 0.3333, 0.5, 0.3284], ["H", 0.5, 0.8333, 0.3284], ["H", 0.5, 0.3333, 0.3284], ["H", 0.6667, 0.6667, 0.3284], ["H", 0.8333, 0.0, 0.3284], ["H", 0.6667, 0.1667, 0.3284], ["H", 0.8333, 0.5, 0.3284], ["H", 0.0, 0.8333, 0.3284], ["H", 0.0, 0.3333, 0.3284], ["Si", 0.994, 0.4959, 0.9997], ["Si", 0.1721, 0.8306, 0.9997], ["Si", 0.0028, 0.9962, 0.9991], ["Si", 0.1661, 0.3362, 0.9981], ["Si", 0.3374, 0.6645, 0.9974], ["Si", 0.3314, 0.1635, 0.9999], ["Si", 0.5008, 0.4956, 0.9985], ["Si", 0.6709, 0.8319, 0.0004], ["Si", 0.5052, 0.995, 0.9999], ["Si", 0.6617, 0.324, 0.9999], ["Si", 0.8386, 0.6693, 0.9999], ["Si", 0.8344, 0.1677, 0.9995], ["C", 0.168, 0.6619, 0.012], ["C", 0.3366, 0.9988, 0.0128], ["C", 0.1659, 0.1673, 0.0119], ["C", 0.335, 0.4984, 0.012], ["C", 0.5011, 0.8278, 0.013], ["C", 0.4981, 0.3297, 0.013], ["C", 0.668, 0.6633, 0.0127], ["C", 0.8371, 0.0, 0.0128], ["C", 0.6679, 0.1635, 0.0138], ["C", 0.8291, 0.4968, 0.0128], ["C", 0.0052, 0.8331, 0.0133], ["C", 0.0009, 0.3335, 0.0129], ["Si", 0.1673, 0.6657, 0.0522], ["Si", 0.334, 1.0, 0.0526], ["Si", 0.1663, 0.1671, 0.0523], ["Si", 0.3335, 0.4999, 0.0521], ["Si", 0.4997, 0.8319, 0.0526], ["Si", 0.4996, 0.3329, 0.0526], ["Si", 0.6666, 0.6657, 0.0525], ["Si", 0.8342, 0.0002, 0.0525], ["Si", 0.6669, 0.1662, 0.0529], ["Si", 0.8324, 0.4994, 0.0526], ["Si", 0.0009, 0.8335, 0.0528], ["Si", 0.0005, 0.3335, 0.0526], ["C", 0.1667, 0.5, 0.066], ["C", 0.3333, 0.8333, 0.066], ["C", 0.1667, 1.0, 0.066], ["C", 0.3333, 0.3333, 0.066], ["C", 0.5, 0.6667, 0.066], ["C", 0.5, 0.1667, 0.066], ["C", 0.6667, 0.5, 0.066], ["C", 0.8333, 0.8333, 0.066], ["C", 0.6667, 1.0, 0.066], ["C", 0.8333, 0.3333, 0.066], ["C", 0.0, 0.6667, 0.066], ["C", 0.0, 0.1667, 0.066], ["Si", 0.1667, 0.5, 0.1058], ["Si", 0.3333, 0.8333, 0.1058], ["Si", 0.1667, 1.0, 0.1058], ["Si", 0.3333, 0.3333, 0.1058], ["Si", 0.5, 0.6667, 0.1058], ["Si", 0.5, 0.1667, 0.1058], ["Si", 0.6667, 0.5, 0.1058], ["Si", 0.8333, 0.8333, 0.1058], ["Si", 0.6667, 1.0, 0.1058], ["Si", 0.8333, 0.3333, 0.1058], ["Si", 0.0, 0.6667, 0.1058], ["Si", 0.0, 0.1667, 0.1058], ["C", 0.1667, 0.6667, 0.119], ["C", 0.3333, 0.0, 0.119], ["C", 0.1667, 0.1667, 0.119], ["C", 0.3333, 0.5, 0.119], ["C", 0.5, 0.8333, 0.119], ["C", 0.5, 0.3333, 0.119], ["C", 0.6667, 0.6667, 0.119], ["C", 0.8333, 0.0, 0.119], ["C", 0.6667, 0.1667, 0.119], ["C", 0.8333, 0.5, 0.119], ["C", 0.0, 0.8333, 0.119], ["C", 0.0, 0.3333, 0.119], ["Si", 0.1667, 0.6667, 0.1587], ["Si", 0.3333, 0.0, 0.1587], ["Si", 0.1667, 0.1667, 0.1587], ["Si", 0.3333, 0.5, 0.1587], ["Si", 0.5, 0.8333, 0.1587], ["Si", 0.5, 0.3333, 0.1587], ["Si", 0.6667, 0.6667, 0.1587], ["Si", 0.8333, 0.0, 0.1587], ["Si", 0.6667, 0.1667, 0.1587], ["Si", 0.8333, 0.5, 0.1587], ["Si", 0.0, 0.8333, 0.1587], ["Si", 0.0, 0.3333, 0.1587], ["C", 1.0, 0.5, 0.1718], ["C", 0.1667, 0.8333, 0.1718], ["C", 0.0, 0.0, 0.1718], ["C", 0.1667, 0.3333, 0.1718], ["C", 0.3333, 0.6667, 0.1718], ["C", 0.3333, 0.1667, 0.1718], ["C", 0.5, 0.5, 0.1718], ["C", 0.6667, 0.8333, 0.1718], ["C", 0.5, 1.0, 0.1718], ["C", 0.6667, 0.3333, 0.1718], ["C", 0.8333, 0.6667, 0.1718], ["C", 0.8333, 0.1667, 0.1718], ["Si", 1.0, 0.5, 0.2116], ["Si", 0.1667, 0.8333, 0.2116], ["Si", 0.0, 0.0, 0.2116], ["Si", 0.1667, 0.3333, 0.2116], ["Si", 0.3333, 0.6667, 0.2116], ["Si", 0.3333, 0.1667, 0.2116], ["Si", 0.5, 0.5, 0.2116], ["Si", 0.6667, 0.8333, 0.2116], ["Si", 0.5, 1.0, 0.2116], ["Si", 0.6667, 0.3333, 0.2116], ["Si", 0.8333, 0.6667, 0.2116], ["Si", 0.8333, 0.1667, 0.2116], ["C", 0.1667, 0.6667, 0.2248], ["C", 0.3333, 0.0, 0.2248], ["C", 0.1667, 0.1667, 0.2248], ["C", 0.3333, 0.5, 0.2248], ["C", 0.5, 0.8333, 0.2248], ["C", 0.5, 0.3333, 0.2248], ["C", 0.6667, 0.6667, 0.2248], ["C", 0.8333, 0.0, 0.2248], ["C", 0.6667, 0.1667, 0.2248], ["C", 0.8333, 0.5, 0.2248], ["C", 0.0, 0.8333, 0.2248], ["C", 0.0, 0.3333, 0.2248], ["H", 0.1667, 0.6667, 0.2473], ["H", 0.3333, 0.0, 0.2473], ["H", 0.1667, 0.1667, 0.2473], ["H", 0.3333, 0.5, 0.2473], ["H", 0.5, 0.8333, 0.2473], ["H", 0.5, 0.3333, 0.2473], ["H", 0.6667, 0.6667, 0.2473], ["H", 0.8333, 0.0, 0.2473], ["H", 0.6667, 0.1667, 0.2473], ["H", 0.8333, 0.5, 0.2473], ["H", 0.0, 0.8333, 0.2473], ["H", 0.0, 0.3333, 0.2473], ["O", 0.8447, 0.9548, 0.8539], ["O", 0.1826, 0.8287, 0.9655], ["O", 0.0358, 0.746, 0.8477], ["O", 0.3238, 0.1606, 0.965], ["Y", 0.9503, 0.9993, 0.7601], ["Er", 0.6134, 0.8732, 0.8676], ["O", 0.8262, 0.0426, 0.7267], ["Y", 0.3693, 0.4915, 0.6971], ["Y", 0.9779, 0.5369, 0.8712], ["O", 0.7739, 0.313, 0.7984], ["O", 0.0597, 0.2376, 0.7762], ["Y", 0.8343, 0.9953, 0.6381], ["O", 0.3539, 0.7718, 0.8583], ["O", 0.6606, 0.8677, 0.6665], ["O", 0.3802, 0.493, 0.9041], ["O", 0.8191, 0.1551, 0.6096], ["O", 0.1684, 0.2851, 0.841], ["O", 0.447, 0.2335, 0.8521], ["Y", 0.3615, 0.995, 0.868], ["O", 0.6695, 0.3349, 0.611], ["Y", 0.2017, 0.7521, 0.8213], ["O", 0.4998, 0.4905, 0.9639], ["O", 0.1315, 0.1193, 0.7232], ["Y", 0.5145, 0.6868, 0.6393], ["O", 0.5828, 0.0637, 0.8653], ["O", 0.4381, 0.7181, 0.719], ["O", 0.6711, 0.8367, 0.6085], ["O", 0.2717, 0.9716, 0.9096], ["O", 0.9059, 0.2439, 0.6617], ["Y", 0.8461, 0.021, 0.9404], ["O", 0.6268, 0.3242, 0.6723], ["Er", 0.7703, 0.4981, 0.9397], ["O", 0.0007, 0.0022, 0.6091], ["O", 0.1463, 0.7292, 0.7755], ["Er", 0.2856, 0.2905, 0.9328], ["O", 0.9999, 0.5051, 0.6121], ["O", 0.4384, 0.3171, 0.7858], ["O", 0.9414, 0.8168, 0.7363], ["O", 0.1673, 0.3511, 0.963], ["O", 0.5279, 0.0302, 0.6764], ["Y", 0.3341, 0.893, 0.6454], ["Y", 0.8253, 0.7468, 0.8402], ["Y", 0.1371, 0.4518, 0.6413], ["O", 0.2539, 0.9004, 0.7192], ["O", 0.8172, 0.6666, 0.6089], ["Y", 0.6945, 0.1947, 0.6443], ["O", 0.9959, 0.0243, 0.6695], ["O", 0.1295, 0.5299, 0.8306], ["O", 0.6835, 0.8343, 0.9662], ["O", 0.5486, 0.5398, 0.6675], ["O", 0.161, 0.8349, 0.6116], ["O", 0.3268, 0.9897, 0.8161], ["Y", 0.9195, 0.6704, 0.7673], ["O", 0.143, 0.7374, 0.6696], ["O", 0.3524, 0.1896, 0.6099], ["Y", 0.9925, 0.3285, 0.8102], ["O", 0.6647, 0.887, 0.9103], ["Y", 0.9951, 0.1802, 0.8722], ["Y", 0.5569, 0.4583, 0.8814], ["O", 0.454, 0.3618, 0.7202], ["Y", 0.5203, 0.3732, 0.6364], ["Y", 0.4605, 0.1089, 0.9396], ["O", 0.4995, 0.5175, 0.6084], ["Y", 0.263, 0.2811, 0.7544], ["Y", 0.0627, 0.8473, 0.9342], ["Y", 0.0095, 0.2048, 0.6993], ["Y", 0.9671, 0.6683, 0.6377], ["O", 0.7698, 0.4875, 0.7413], ["O", 0.1103, 0.4513, 0.8914], ["Y", 0.6983, 0.5183, 0.6992], ["O", 0.8736, 0.6866, 0.6772], ["O", 0.5629, 0.6449, 0.854], ["Y", 0.0596, 0.8934, 0.6966], ["O", 0.8555, 0.6826, 0.9655], ["O", 0.507, 0.0111, 0.6126], ["O", 0.3418, 0.659, 0.9623], ["O", 0.155, 0.4358, 0.7151], ["O", 0.0044, 0.9853, 0.9643], ["O", 0.7559, 0.4885, 0.8573], ["O", 0.2823, 0.0541, 0.6652], ["Y", 0.2908, 0.1856, 0.8186], ["O", 0.9921, 0.6192, 0.9146], ["Y", 0.2946, 0.9585, 0.7645], ["Y", 0.1409, 0.5317, 0.9369], ["Y", 0.2248, 0.6768, 0.7079], ["Y", 0.2968, 0.5347, 0.8623], ["Y", 0.614, 0.9265, 0.7063], ["O", 0.5088, 0.1102, 0.7435], ["Y", 0.1737, 0.1418, 0.6393], ["O", 0.0571, 0.135, 0.9122], ["O", 0.1646, 0.3231, 0.6098], ["O", 0.3189, 0.6297, 0.6667], ["Y", 0.5485, 0.6744, 0.9349], ["O", 0.8829, 0.2889, 0.8524], ["O", 0.3255, 0.6631, 0.6114], ["Er", 0.6218, 0.3085, 0.7668], ["O", 0.1796, 0.0668, 0.7764], ["O", 0.8583, 0.7887, 0.7955], ["O", 0.9735, 0.4884, 0.9654], ["O", 0.6978, 0.6137, 0.9122], ["Y", 0.432, 0.1406, 0.7013], ["O", 0.8371, 0.1733, 0.9655], ["O", 0.2263, 0.328, 0.6656], ["Y", 0.6719, 0.2645, 0.8413], ["O", 0.6468, 0.3071, 0.9656], ["O", 0.5143, 0.9885, 0.9663], ["O", 0.496, 0.2963, 0.9142]]}, "structure_after_r2scan": {"lattice_angstrom": [[9.228, 5.328, 0.0], [-9.228, 5.328, 0.0], [0.0, 0.0, 47.607]], "sites_fractional": [["Si", 0.999, 0.5013, 0.5766], ["Si", 0.1653, 0.8348, 0.5766], ["Si", 0.0011, 0.9993, 0.5758], ["Si", 0.1641, 0.331, 0.576], ["Si", 0.3312, 0.6674, 0.5765], ["Si", 0.3402, 0.1733, 0.5766], ["Si", 0.4955, 0.5057, 0.5735], ["Si", 0.6697, 0.836, 0.5745], ["Si", 0.5001, 0.9995, 0.5778], ["Si", 0.6715, 0.3306, 0.5748], ["Si", 0.821, 0.658, 0.5757], ["Si", 0.8313, 0.1654, 0.576], ["C", 0.166, 0.6685, 0.5633], ["C", 0.334, 0.0019, 0.5642], ["C", 0.1692, 0.1666, 0.5631], ["C", 0.3272, 0.4998, 0.562], ["C", 0.4992, 0.8336, 0.5634], ["C", 0.5046, 0.3385, 0.563], ["C", 0.6642, 0.668, 0.5612], ["C", 0.8365, 0.0023, 0.5622], ["C", 0.6643, 0.1626, 0.5624], ["C", 0.8337, 0.4991, 0.5623], ["C", 0.9951, 0.8288, 0.5638], ["C", 0.9983, 0.3338, 0.5634], ["Si", 0.1665, 0.6668, 0.5232], ["Si", 0.3336, 0.0003, 0.5235], ["Si", 0.1673, 0.1666, 0.5231], ["Si", 0.3317, 0.5001, 0.5226], ["Si", 0.4995, 0.8335, 0.5232], ["Si", 0.501, 0.3342, 0.5228], ["Si", 0.6666, 0.667, 0.5222], ["Si", 0.8342, 0.0007, 0.5227], ["Si", 0.6659, 0.1653, 0.5228], ["Si", 0.8338, 0.4999, 0.5227], ["Si", 0.9988, 0.8321, 0.5233], ["Si", 0.9996, 0.3335, 0.5232], ["C", 0.1667, 0.5, 0.5096], ["C", 0.3333, 0.8333, 0.5096], ["C", 0.1667, 1.0, 0.5096], ["C", 0.3333, 0.3333, 0.5096], ["C", 0.5, 0.6667, 0.5096], ["C", 0.5, 0.1667, 0.5096], ["C", 0.6667, 0.5, 0.5096], ["C", 0.8333, 0.8333, 0.5096], ["C", 0.6667, 1.0, 0.5096], ["C", 0.8333, 0.3333, 0.5096], ["C", 0.0, 0.6667, 0.5096], ["C", 0.0, 0.1667, 0.5096], ["Si", 0.1667, 0.5, 0.4699], ["Si", 0.3333, 0.8333, 0.4699], ["Si", 0.1667, 1.0, 0.4699], ["Si", 0.3333, 0.3333, 0.4699], ["Si", 0.5, 0.6667, 0.4699], ["Si", 0.5, 0.1667, 0.4699], ["Si", 0.6667, 0.5, 0.4699], ["Si", 0.8333, 0.8333, 0.4699], ["Si", 0.6667, 1.0, 0.4699], ["Si", 0.8333, 0.3333, 0.4699], ["Si", 0.0, 0.6667, 0.4699], ["Si", 0.0, 0.1667, 0.4699], ["C", 0.1667, 0.6667, 0.4566], ["C", 0.3333, 0.0, 0.4566], ["C", 0.1667, 0.1667, 0.4566], ["C", 0.3333, 0.5, 0.4566], ["C", 0.5, 0.8333, 0.4566], ["C", 0.5, 0.3333, 0.4566], ["C", 0.6667, 0.6667, 0.4566], ["C", 0.8333, 0.0, 0.4566], ["C", 0.6667, 0.1667, 0.4566], ["C", 0.8333, 0.5, 0.4566], ["C", 0.0, 0.8333, 0.4566], ["C", 0.0, 0.3333, 0.4566], ["Si", 0.1667, 0.6667, 0.417], ["Si", 0.3333, 0.0, 0.417], ["Si", 0.1667, 0.1667, 0.417], ["Si", 0.3333, 0.5, 0.417], ["Si", 0.5, 0.8333, 0.417], ["Si", 0.5, 0.3333, 0.417], ["Si", 0.6667, 0.6667, 0.417], ["Si", 0.8333, 0.0, 0.417], ["Si", 0.6667, 0.1667, 0.417], ["Si", 0.8333, 0.5, 0.417], ["Si", 0.0, 0.8333, 0.417], ["Si", 0.0, 0.3333, 0.417], ["C", 1.0, 0.5, 0.4039], ["C", 0.1667, 0.8333, 0.4039], ["C", 0.0, 0.0, 0.4039], ["C", 0.1667, 0.3333, 0.4039], ["C", 0.3333, 0.6667, 0.4039], ["C", 0.3333, 0.1667, 0.4039], ["C", 0.5, 0.5, 0.4039], ["C", 0.6667, 0.8333, 0.4039], ["C", 0.5, 1.0, 0.4039], ["C", 0.6667, 0.3333, 0.4039], ["C", 0.8333, 0.6667, 0.4039], ["C", 0.8333, 0.1667, 0.4039], ["Si", 1.0, 0.5, 0.3641], ["Si", 0.1667, 0.8333, 0.3641], ["Si", 0.0, 0.0, 0.3641], ["Si", 0.1667, 0.3333, 0.3641], ["Si", 0.3333, 0.6667, 0.3641], ["Si", 0.3333, 0.1667, 0.3641], ["Si", 0.5, 0.5, 0.3641], ["Si", 0.6667, 0.8333, 0.3641], ["Si", 0.5, 1.0, 0.3641], ["Si", 0.6667, 0.3333, 0.3641], ["Si", 0.8333, 0.6667, 0.3641], ["Si", 0.8333, 0.1667, 0.3641], ["C", 0.1667, 0.6667, 0.3508], ["C", 0.3333, 0.0, 0.3508], ["C", 0.1667, 0.1667, 0.3508], ["C", 0.3333, 0.5, 0.3508], ["C", 0.5, 0.8333, 0.3508], ["C", 0.5, 0.3333, 0.3508], ["C", 0.6667, 0.6667, 0.3508], ["C", 0.8333, 0.0, 0.3508], ["C", 0.6667, 0.1667, 0.3508], ["C", 0.8333, 0.5, 0.3508], ["C", 0.0, 0.8333, 0.3508], ["C", 0.0, 0.3333, 0.3508], ["H", 0.1667, 0.6667, 0.3284], ["H", 0.3333, 0.0, 0.3284], ["H", 0.1667, 0.1667, 0.3284], ["H", 0.3333, 0.5, 0.3284], ["H", 0.5, 0.8333, 0.3284], ["H", 0.5, 0.3333, 0.3284], ["H", 0.6667, 0.6667, 0.3284], ["H", 0.8333, 0.0, 0.3284], ["H", 0.6667, 0.1667, 0.3284], ["H", 0.8333, 0.5, 0.3284], ["H", 0.0, 0.8333, 0.3284], ["H", 0.0, 0.3333, 0.3284], ["Si", 0.9986, 0.4997, 0.9997], ["Si", 0.1734, 0.8338, 0.0002], ["Si", 0.0016, 0.9974, 0.9987], ["Si", 0.1684, 0.332, 0.9991], ["Si", 0.3309, 0.6617, 0.9983], ["Si", 0.3332, 0.1663, 0.0007], ["Si", 0.5057, 0.5008, 0.9991], ["Si", 0.6692, 0.832, 0.0007], ["Si", 0.5043, 0.9962, 0.0002], ["Si", 0.6642, 0.327, 0.9998], ["Si", 0.8381, 0.6693, 0.0004], ["Si", 0.836, 0.1699, 0.9996], ["C", 0.1679, 0.665, 0.0128], ["C", 0.3378, 0.0012, 0.0132], ["C", 0.1657, 0.165, 0.0125], ["C", 0.3358, 0.4982, 0.0119], ["C", 0.4989, 0.8274, 0.0127], ["C", 0.5006, 0.3327, 0.013], ["C", 0.6701, 0.6666, 0.0134], ["C", 0.8363, 0.0009, 0.0124], ["C", 0.6688, 0.165, 0.0135], ["C", 0.8313, 0.4977, 0.0126], ["C", 0.005, 0.8346, 0.013], ["C", 0.0034, 0.3346, 0.0127], ["Si", 0.1672, 0.6662, 0.0525], ["Si", 0.3343, 0.0003, 0.0528], ["Si", 0.1659, 0.1662, 0.0526], ["Si", 0.3338, 0.4998, 0.0522], ["Si", 0.4992, 0.8316, 0.0526], ["Si", 0.5002, 0.3334, 0.0527], ["Si", 0.667, 0.6663, 0.0528], ["Si", 0.8342, 0.0003, 0.0525], ["Si", 0.6671, 0.1665, 0.0528], ["Si", 0.8326, 0.4993, 0.0525], ["Si", 0.0009, 0.8338, 0.0527], ["Si", 0.0008, 0.3336, 0.0525], ["C", 0.1667, 0.5, 0.066], ["C", 0.3333, 0.8333, 0.066], ["C", 0.1667, 1.0, 0.066], ["C", 0.3333, 0.3333, 0.066], ["C", 0.5, 0.6667, 0.066], ["C", 0.5, 0.1667, 0.066], ["C", 0.6667, 0.5, 0.066], ["C", 0.8333, 0.8333, 0.066], ["C", 0.6667, 1.0, 0.066], ["C", 0.8333, 0.3333, 0.066], ["C", 0.0, 0.6667, 0.066], ["C", 0.0, 0.1667, 0.066], ["Si", 0.1667, 0.5, 0.1058], ["Si", 0.3333, 0.8333, 0.1058], ["Si", 0.1667, 1.0, 0.1058], ["Si", 0.3333, 0.3333, 0.1058], ["Si", 0.5, 0.6667, 0.1058], ["Si", 0.5, 0.1667, 0.1058], ["Si", 0.6667, 0.5, 0.1058], ["Si", 0.8333, 0.8333, 0.1058], ["Si", 0.6667, 1.0, 0.1058], ["Si", 0.8333, 0.3333, 0.1058], ["Si", 0.0, 0.6667, 0.1058], ["Si", 0.0, 0.1667, 0.1058], ["C", 0.1667, 0.6667, 0.119], ["C", 0.3333, 0.0, 0.119], ["C", 0.1667, 0.1667, 0.119], ["C", 0.3333, 0.5, 0.119], ["C", 0.5, 0.8333, 0.119], ["C", 0.5, 0.3333, 0.119], ["C", 0.6667, 0.6667, 0.119], ["C", 0.8333, 0.0, 0.119], ["C", 0.6667, 0.1667, 0.119], ["C", 0.8333, 0.5, 0.119], ["C", 0.0, 0.8333, 0.119], ["C", 0.0, 0.3333, 0.119], ["Si", 0.1667, 0.6667, 0.1587], ["Si", 0.3333, 0.0, 0.1587], ["Si", 0.1667, 0.1667, 0.1587], ["Si", 0.3333, 0.5, 0.1587], ["Si", 0.5, 0.8333, 0.1587], ["Si", 0.5, 0.3333, 0.1587], ["Si", 0.6667, 0.6667, 0.1587], ["Si", 0.8333, 0.0, 0.1587], ["Si", 0.6667, 0.1667, 0.1587], ["Si", 0.8333, 0.5, 0.1587], ["Si", 0.0, 0.8333, 0.1587], ["Si", 0.0, 0.3333, 0.1587], ["C", 1.0, 0.5, 0.1718], ["C", 0.1667, 0.8333, 0.1718], ["C", 0.0, 0.0, 0.1718], ["C", 0.1667, 0.3333, 0.1718], ["C", 0.3333, 0.6667, 0.1718], ["C", 0.3333, 0.1667, 0.1718], ["C", 0.5, 0.5, 0.1718], ["C", 0.6667, 0.8333, 0.1718], ["C", 0.5, 1.0, 0.1718], ["C", 0.6667, 0.3333, 0.1718], ["C", 0.8333, 0.6667, 0.1718], ["C", 0.8333, 0.1667, 0.1718], ["Si", 1.0, 0.5, 0.2116], ["Si", 0.1667, 0.8333, 0.2116], ["Si", 0.0, 0.0, 0.2116], ["Si", 0.1667, 0.3333, 0.2116], ["Si", 0.3333, 0.6667, 0.2116], ["Si", 0.3333, 0.1667, 0.2116], ["Si", 0.5, 0.5, 0.2116], ["Si", 0.6667, 0.8333, 0.2116], ["Si", 0.5, 1.0, 0.2116], ["Si", 0.6667, 0.3333, 0.2116], ["Si", 0.8333, 0.6667, 0.2116], ["Si", 0.8333, 0.1667, 0.2116], ["C", 0.1667, 0.6667, 0.2248], ["C", 0.3333, 0.0, 0.2248], ["C", 0.1667, 0.1667, 0.2248], ["C", 0.3333, 0.5, 0.2248], ["C", 0.5, 0.8333, 0.2248], ["C", 0.5, 0.3333, 0.2248], ["C", 0.6667, 0.6667, 0.2248], ["C", 0.8333, 0.0, 0.2248], ["C", 0.6667, 0.1667, 0.2248], ["C", 0.8333, 0.5, 0.2248], ["C", 0.0, 0.8333, 0.2248], ["C", 0.0, 0.3333, 0.2248], ["H", 0.1667, 0.6667, 0.2473], ["H", 0.3333, 0.0, 0.2473], ["H", 0.1667, 0.1667, 0.2473], ["H", 0.3333, 0.5, 0.2473], ["H", 0.5, 0.8333, 0.2473], ["H", 0.5, 0.3333, 0.2473], ["H", 0.6667, 0.6667, 0.2473], ["H", 0.8333, 0.0, 0.2473], ["H", 0.6667, 0.1667, 0.2473], ["H", 0.8333, 0.5, 0.2473], ["H", 0.0, 0.8333, 0.2473], ["H", 0.0, 0.3333, 0.2473], ["O", 0.8059, 0.965, 0.8554], ["O", 0.1864, 0.8387, 0.966], ["O", 0.9921, 0.7506, 0.8475], ["O", 0.3272, 0.1676, 0.9659], ["Y", 0.9134, 0.9933, 0.7678], ["Er", 0.5798, 0.8907, 0.8697], ["O", 0.8323, 0.0301, 0.7269], ["Y", 0.3803, 0.4905, 0.6968], ["Y", 0.9384, 0.5491, 0.8722], ["O", 0.7472, 0.3705, 0.795], ["O", 0.0152, 0.2441, 0.7771], ["Y", 0.8413, 0.0047, 0.6383], ["O", 0.3249, 0.7938, 0.8624], ["O", 0.6671, 0.8694, 0.6659], ["O", 0.3297, 0.4753, 0.907], ["O", 0.8206, 0.1572, 0.6102], ["O", 0.1524, 0.3049, 0.8436], ["O", 0.4247, 0.2616, 0.8532], ["Y", 0.3461, 0.0322, 0.8706], ["O", 0.6802, 0.3217, 0.6095], ["Y", 0.1789, 0.7783, 0.825], ["O", 0.5247, 0.5121, 0.9645], ["O", 0.1729, 0.13, 0.7215], ["Y", 0.5247, 0.6917, 0.6386], ["O", 0.5655, 0.0909, 0.8656], ["O", 0.4466, 0.7196, 0.7191], ["O", 0.6814, 0.8404, 0.6086], ["O", 0.2501, 0.0183, 0.9122], ["O", 0.8646, 0.204, 0.6672], ["Y", 0.8263, 0.0166, 0.9397], ["O", 0.6145, 0.3127, 0.6699], ["Er", 0.7131, 0.5049, 0.9392], ["O", 0.0077, 0.0017, 0.6105], ["O", 0.1158, 0.7408, 0.7802], ["Er", 0.2495, 0.2427, 0.9306], ["O", 0.0015, 0.511, 0.6116], ["O", 0.4043, 0.3437, 0.7844], ["O", 0.9755, 0.8488, 0.7448], ["O", 0.171, 0.3306, 0.9637], ["O", 0.5066, 0.0143, 0.678], ["Y", 0.3275, 0.8781, 0.6454], ["Y", 0.7836, 0.7552, 0.8426], ["Y", 0.1579, 0.4839, 0.6398], ["O", 0.2289, 0.8725, 0.7168], ["O", 0.7885, 0.6278, 0.6099], ["Y", 0.6753, 0.1752, 0.6442], ["O", 1.0, 0.0331, 0.6702], ["O", 0.113, 0.5512, 0.8302], ["O", 0.6753, 0.8321, 0.9662], ["O", 0.5586, 0.5413, 0.6663], ["O", 0.1628, 0.8361, 0.6116], ["O", 0.2905, 0.0139, 0.8232], ["Y", 0.887, 0.6635, 0.7727], ["O", 0.1335, 0.6723, 0.6639], ["O", 0.3638, 0.1983, 0.6113], ["Y", 0.9594, 0.3675, 0.8065], ["O", 0.6235, 0.8985, 0.9118], ["Y", 0.9649, 0.2045, 0.871], ["Y", 0.5183, 0.468, 0.8823], ["O", 0.4768, 0.3727, 0.7198], ["Y", 0.5621, 0.4035, 0.6308], ["Y", 0.4654, 0.1204, 0.9408], ["O", 0.4856, 0.5196, 0.6077], ["Y", 0.2215, 0.2926, 0.7553], ["Y", 0.0418, 0.8291, 0.9374], ["Y", 0.0129, 0.2041, 0.6987], ["Y", 0.9723, 0.6792, 0.6363], ["O", 0.7608, 0.5098, 0.7405], ["O", 0.0653, 0.4487, 0.8896], ["Y", 0.7009, 0.5073, 0.6968], ["O", 0.8861, 0.6921, 0.678], ["O", 0.5233, 0.6604, 0.8563], ["Y", 0.0442, 0.8978, 0.699], ["O", 0.85, 0.6805, 0.966], ["O", 0.5003, 0.9993, 0.613], ["O", 0.3207, 0.6433, 0.963], ["O", 0.1736, 0.4287, 0.7209], ["O", 0.0004, 0.991, 0.9632], ["O", 0.7183, 0.503, 0.8568], ["O", 0.2497, 0.0185, 0.6657], ["Y", 0.2657, 0.2091, 0.8196], ["O", 0.9299, 0.6185, 0.9132], ["Y", 0.223, 0.9559, 0.7598], ["Y", 0.1257, 0.4743, 0.9374], ["Y", 0.232, 0.6715, 0.7071], ["Y", 0.2636, 0.5467, 0.8633], ["Y", 0.6205, 0.9265, 0.7047], ["O", 0.4555, 0.117, 0.7459], ["Y", 0.1837, 0.1529, 0.6397], ["O", 0.026, 0.1592, 0.9113], ["O", 0.1622, 0.3255, 0.6105], ["O", 0.3445, 0.637, 0.6678], ["Y", 0.5153, 0.6812, 0.9368], ["O", 0.8516, 0.3066, 0.8468], ["O", 0.328, 0.6675, 0.6117], ["Er", 0.5736, 0.3329, 0.7617], ["O", 0.1413, 0.0849, 0.7805], ["O", 0.8152, 0.7924, 0.7967], ["O", 0.9943, 0.4998, 0.9655], ["O", 0.6584, 0.631, 0.9113], ["Y", 0.4057, 0.1319, 0.701], ["O", 0.8417, 0.1777, 0.9653], ["O", 0.2109, 0.3328, 0.6674], ["Y", 0.6404, 0.2883, 0.8385], ["O", 0.6478, 0.3131, 0.9652], ["O", 0.5114, 0.9916, 0.9664], ["O", 0.4954, 0.3129, 0.915]]}, "definitions": "The barrier for holes is the channel's valence edge less the insulator's, and that for electrons is the insulator's conduction edge less the channel's. By our own rule, the glass's valence edge passes over one filled level for every 20 anions, which in oxides usually puts it 0.2 to 0.7 eV under the highest, and with nitrogen can put it further. Its conduction edge passes over up to as many empty levels that are spread over fewer than ten atoms.", "run_times": ["r²SCAN and HSE06 on the channel's crystal in our DFT code (8 atoms): 8 s on 16 vCPUs (Intel Xeon).", "melt, quench and vibrations of the glass with PET-MAD, 6 runs (100 atoms): 1,072 to 1,211 s each on 4 vCPUs (Intel Xeon).", "r²SCAN relaxation of the glass in our DFT code, 6 runs (100 atoms): 222 to 445 s each on 16 vCPUs (AMD EPYC, Intel Xeon).", "levels of the glass in our DFT code, once with HSE06 and twice with dielectric-dependent PBE0, 6 runs (100 atoms): 214 to 324 s each on 16 vCPUs (AMD EPYC).", "melt and quench of the insulator on the channel with PET-MAD, 10 runs (275 atoms): 852 to 2,474 s each on 16 vCPUs (AMD EPYC, Intel Xeon).", "r²SCAN relaxation of the stack in our DFT code, 10 runs (371 atoms): 258 to 572 s each on 16 vCPUs (AMD EPYC, Intel Xeon)."]}